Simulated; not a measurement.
{"formula": "Na4Np3PuS8", "space_group": "R-3m", "property": "electric field gradients and quadrupole couplings", "method": {"name": "r²SCAN", "program": "dft", "known_error": "In our tests on 74 crystals, none a known magnet or with a U, 83 quadrupole couplings lay typically 10% from the measured ones, but small ones can be far off, and in four salts with nearly degenerate d orbitals Fe's Mössbauer splittings were mostly 1.6 to 3 times too large."}, "notes": ["The gradients are for atoms at rest. Vzz is the tensor's principal value of largest size. A coupling is the size of eQVzz/h, for the isotope's tabulated quadrupole moment Q (Stone, IAEA, INDC(NDS)-0833, 2021). A site's number counts its element's sites in the structure's order.", "Spin–orbit coupling is left out, which can move the gradients at and beside Np and Pu. In our tests it moved some heavy elements' by next to nothing, and Bi's in Bi₂Se₃ by over half.", "The remaining notes are on the crystal's structure and ground state.", "A partly filled 5f shell has several states in r²SCAN, and a calculation can end in one that is up to 0.1 eV per atom above the lowest, with another gap and another ranking of the magnetic orders.", "The ground state's moments on neptunium and plutonium are the spins alone, without the orbital moments that spin–orbit coupling brings. The real moments on neptunium and plutonium, and their order, may be quite different, or they may vanish.", "r²SCAN puts the filled 5f levels of neptunium and plutonium too high and the empty ones too low, so the real gap may be much wider than r²SCAN's.", "The ground state's two gaps alone don't show whether spin–orbit coupling has inverted the bands.", "With spin–orbit coupling a gap in r²SCAN is usually too narrow, unless the bands are inverted, so it needn't be nearer the real one than the gap without.", "r²SCAN can choose the wrong magnetic order, or give one to a crystal that really has none."], "values": {"sites": {"Na1": {"Vzz_1e21_V_per_m2": -0.077, "asymmetry": 0.44, "Vzz_axis": "at 47° to its shortest bond (to S)", "isotope": "23Na", "quadrupole_coupling_size_MHz": 0.193, "highest_NQR_line_MHz": 0.099}, "Na2": {"Vzz_1e21_V_per_m2": -0.071, "asymmetry": 0.13, "isotope": "23Na", "quadrupole_coupling_size_MHz": 0.179, "highest_NQR_line_MHz": 0.09}, "Np": {"Vzz_1e21_V_per_m2": null}, "Pu": {"Vzz_1e21_V_per_m2": null}, "S1": {"Vzz_1e21_V_per_m2": -0.25, "asymmetry": 0.33, "isotope": "33S", "quadrupole_coupling_size_MHz": 0.415, "highest_NQR_line_MHz": 0.211}, "S2": {"Vzz_1e21_V_per_m2": 0.35, "asymmetry": 0.48, "isotope": "33S", "quadrupole_coupling_size_MHz": 0.589, "highest_NQR_line_MHz": 0.305}}}, "structure": {"cell": {"a": 8.199, "c": 19.799}, "sites": [["Na", "3a", 0, 0, 0], ["Na", "9e", 0.5, 0, 0], ["Np", "9d", 0.5, 0, 0.5], ["Pu", "3b", 0, 0, 0.5], ["S", "6c", 0, 0, 0.2444], ["S", "18h", 0.1667, 0.8333, 0.0895]], "relaxed_in": "r²SCAN", "starting_structure": "a calculated one from the Alexandria database"}, "ground_state": {"method": "r²SCAN", "program": "dft", "energy_above_hull_meV_per_atom": 0, "magnetic_order": "ferromagnetic", "kind_of_order_is_decided_in_this_method": false}, "notes_on_the_results": {"notes": ["In 10²¹ V/m², Vzz comes out as +12.8 (asymmetry 0.14) at Np and +14.5 (asymmetry 0.25) at Pu. That isn't given as a value, since the f shell may be partly filled, and this calculation can't be relied on for which of its orbitals are filled.", "The gradients are those of the magnetic state, whose order, uneven filling of the orbitals or slight distortion can give a site a gradient or an asymmetry that the structure's symmetry forbids. Where it makes a site's atoms differ, the largest is given. Vzz runs from ±0.053 to 0.071 at Na2, from +12.3 to +12.8 at Np and from +0.24 to +0.35 at S2. An NQR line leaves out the hyperfine field of that order, which would split it."]}, "run_times": {"this_property": ["r²SCAN single point with electric field gradients (16 atoms, 120 k-points, spin-polarised): 10 min on 16 vCPUs (Intel Xeon)."]}}